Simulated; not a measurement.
{"formula": "Cu9(PO4)8", "space_group": "P-1", "property": "relaxed structure and formation energy", "method": {"name": "r²SCAN", "program": "dft", "known_error": "On oxides and halides in our tests, it missed measured formation enthalpies by 0.07 eV per atom and volumes by 1% on average. Its competing phases and elements may have used any of our builds. Put on one zero, their energies agreed within 0.13 meV per atom in nine of ten, but about one magnetic run in fifty ended in another state."}, "notes": ["A learned potential took the relaxation's first steps, and DFT finished it. No distortion of lower symmetry was looked for, except any that an order of spins or orbitals brings, so the crystal may be unstable against one.", "The hull is built from a list of measured and predicted phases of these elements, in the same method. Most of those were relaxed by a learned potential and then loosely by DFT, which in a few left the potential's cell as it was.", "In our tests the cohesive energies of 22 transition metals missed by 0.4 eV per atom on average, and a compound carries its elements' errors in proportion.", "A label such as Cu1 counts that element's sites, in the structure's order.", "The formation energy is relative to fcc Cu, black P (measured enthalpies usually start from red P or else from white P, which lies higher) and O₂ molecules.", "Our list of phases has no other structure of this formula, so none was compared.", "The relaxed crystal is itself among the listed phases, one from the Materials Project.", "Without a U, r²SCAN can turn an insulating oxide or halide with moments into a metal.", "r²SCAN can give a metal moments that are too large, or that the real one lacks, and can choose the wrong order."], "caution": "Some of these results are doubtful; see the notes after them.", "values": {"formation_energy_eV_per_atom": -1.576, "energy_above_hull_meV_per_atom": 87, "cohesive_energy_eV_per_atom": 4.7, "band_gap_eV": 0.0, "states_at_fermi_level_per_eV_per_atom": 0.14, "unenhanced_sommerfeld_coefficient_mJ_per_K2_per_mol_of_atoms": 0.33, "density_g_per_cm3": 3.8, "volume_Å3_per_atom": 11.89, "magnetic_order": "ferromagnetic", "kind_of_order_is_decided_in_this_method": false, "net_moment_μB_per_formula_unit": 3.0, "dimensions_of_bonding": 3, "is_polar": false, "nearest_neighbours_Å": {"P–O": 1.5, "Cu–O": 1.82}, "neighbours": {"Cu1": "4 O (2 at 1.94 and 2 at 1.95 Å) [CuO₄ square]", "Cu2": "4 O (2 at 1.82 and 2 at 1.83 Å) [CuO₄ square]", "Cu3": "6 O (2 at 1.91, 2 at 2.03 and 2 at 2.61 Å)", "Cu4 and Cu5": "5 O (4 at 1.82 to 1.92 and 1 at 2.50 to 2.63 Å) [more O from 2.79 Å]", "Cu6": "5 O (4 at 1.83 to 1.91 and 1 at 2.47 Å) [1 more O at 2.80 Å]", "P1, P2, P3 and P4": "4 O at 1.50 to 1.59 Å", "O1 and O12": "1 P at 1.59 Å and 2 Cu at 1.90 to 2.03 Å", "O2, O3, O5, O6, O7, O8, O10, O11, O13 and O16": "1 P at 1.50 to 1.56 Å and 1 Cu at 1.82 to 1.95 Å (P–O–Cu 95 to 137°)", "O4, O9, O14 and O15": "1 P at 1.53 to 1.56 Å and 2 Cu (1 at 1.82 to 1.94 and 1 at 2.47 to 2.63 Å)"}, "shortest_distances_of_other_pairs_Å": {"Cu–P": 2.51, "Cu–Cu": 3.18}, "lowest_mixture_of_other_formulas": [{"formula": "Cu2P2O7", "space_group": "C2/c", "share_of_atoms": 0.673, "formation_energy_eV_per_atom": -1.811, "structure_is_from": "the Materials Project"}, {"formula": "Cu3(PO4)2", "space_group": "P-1", "share_of_atoms": 0.265, "formation_energy_eV_per_atom": -1.667, "structure_is_from": "the Materials Project"}, {"formula": "O2", "space_group": "C2/m", "share_of_atoms": 0.061, "formation_energy_eV_per_atom": -0.028, "structure_is_from": "the Materials Project"}], "energy_above_that_mixture_meV_per_atom": 87}, "structure": {"cell": {"a": 8.651, "b": 8.768, "c": 9, "alpha": 111.75, "beta": 99.01, "gamma": 106.17}, "sites": [["Cu", "1a", 0, 0, 0], ["Cu", "1e", 0.5, 0.5, 0], ["Cu", "1f", 0.5, 0, 0.5], ["Cu", "2i", 0.1506, 0.8154, 0.5567], ["Cu", "2i", 0.2159, 0.3858, 0.4391], ["Cu", "2i", 0.2861, 0.7754, 0.0683], ["P", "2i", 0.0946, 0.566, 0.7135], ["P", "2i", 0.1489, 0.9285, 0.2704], ["P", "2i", 0.3403, 0.1225, 0.8975], ["P", "2i", 0.4679, 0.6166, 0.3508], ["O", "2i", 0.0563, 0.3782, 0.5643], ["O", "2i", 0.0741, 0.4134, 0.2796], ["O", "2i", 0.0814, 0.7495, 0.1109], ["O", "2i", 0.095, 0.0663, 0.2352], ["O", "2i", 0.102, 0.9223, 0.4226], ["O", "2i", 0.1872, 0.5674, 0.8727], ["O", "2i", 0.2161, 0.0138, 0.9566], ["O", "2i", 0.2147, 0.7004, 0.674], ["O", "2i", 0.3169, 0.028, 0.7063], ["O", "2i", 0.3152, 0.3004, 0.9366], ["O", "2i", 0.3405, 0.3366, 0.5881], ["O", "2i", 0.3429, 0.9622, 0.2865], ["O", "2i", 0.3814, 0.4333, 0.3423], ["O", "2i", 0.4063, 0.7572, 0.4541], ["O", "2i", 0.4295, 0.6137, 0.1752], ["O", "2i", 0.4782, 0.8388, 0.0083]], "relaxed_in": "r²SCAN", "before_relaxation": {"source": "a calculated one from the Materials Project", "space_group": "P-1", "cell": {"a": 8.791, "b": 8.962, "c": 9.167, "alpha": 111.44, "beta": 99.47, "gamma": 106.54}, "sites": [["Cu", "1a", 0, 0, 0], ["Cu", "1e", 0.5, 0.5, 0], ["Cu", "1f", 0.5, 0, 0.5], ["Cu", "2i", 0.149, 0.8139, 0.5551], ["Cu", "2i", 0.2161, 0.3895, 0.4408], ["Cu", "2i", 0.2911, 0.7751, 0.0687], ["P", "2i", 0.0966, 0.5683, 0.7129], ["P", "2i", 0.1496, 0.9211, 0.2664], ["P", "2i", 0.336, 0.1235, 0.8985], ["P", "2i", 0.4699, 0.6188, 0.3507], ["O", "2i", 0.0575, 0.3823, 0.5669], ["O", "2i", 0.0702, 0.4112, 0.279], ["O", "2i", 0.0846, 0.7441, 0.1102], ["O", "2i", 0.0943, 0.0552, 0.2279], ["O", "2i", 0.1012, 0.9179, 0.4169], ["O", "2i", 0.1906, 0.5699, 0.8704], ["O", "2i", 0.2143, 0.0168, 0.9603], ["O", "2i", 0.2165, 0.7026, 0.6746], ["O", "2i", 0.3051, 0.032, 0.7087], ["O", "2i", 0.3146, 0.3003, 0.9392], ["O", "2i", 0.34, 0.3358, 0.5872], ["O", "2i", 0.3449, 0.9608, 0.2879], ["O", "2i", 0.3806, 0.4393, 0.3436], ["O", "2i", 0.4096, 0.7585, 0.4514], ["O", "2i", 0.4322, 0.6149, 0.1759], ["O", "2i", 0.4841, 0.843, 0.0099]]}}, "notes_on_the_results": {"notes": ["The states at the Fermi level are averaged over about 0.1 eV. Its bands overlap so little that this average may be what gives it most of them, so they and the Sommerfeld coefficient are only rough.", "Another state ties with parallel spins, which are shown by convention.", "Through its 4 to 6 O, each Cu shares edges with 0 to 2 Cu and 0 to 1 P, and corners with 1 to 2 Cu (Cu–O–Cu 103 to 127°) and 3 to 6 P. Through their 4 O, P1 and P3 each share corners with 5 Cu. Through its 4 O, P2 shares an edge with 1 Cu, and corners with 4 Cu. Through its 4 O, P4 shares corners with 6 Cu.", "The magnetic order is undecided, since the lowest states are too close to rank with confidence.", "Any gap is under 0.05 eV, as the valence and conduction bands touch or nearly do."]}, "run_times": {"relaxation_and_ground_state": ["The learned potential PET-MAD, first guess at the structure, which DFT may not use (49 atoms): 24 s on 4 vCPUs (Intel Xeon).", "r²SCAN single point, 23 runs: from 25 s (49 atoms, 3×3×3 k-mesh, spin-polarised) to 4.7 min (98 atoms, 90 k-points, spin-polarised) on 16 vCPUs (AMD EPYC), summing to 30 min.", "r²SCAN relaxation, 3 runs (spin-polarised): from 3.4 min (49 atoms, 96 k-points, 6 steps) to 5.1 min (98 atoms, 48 k-points, 7 steps) on 16 vCPUs (AMD EPYC), summing to 12 min.", "r²SCAN single point with band energies, 3 runs (49 atoms, 180 k-points, spin-polarised): from 3.7 min (bands at 68 k-points) to 5.2 min (bands at 245 k-points) on 16 vCPUs (AMD EPYC), summing to 13 min.", "Together these used 15 vCPU-hours."]}}